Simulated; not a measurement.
{"what": "The passage of one Sn atom through monolayer 1H-MoS₂ with three empty S columns about one ring.", "series": ["Metals through monolayer 1H-MoS₂ with three empty S columns about one ring (the metal changes)", "Sn through openings in monolayer 1H-MoS₂ (the opening changes)"], "method": "Plane-wave PAW DFT in our DFT code, with a smooth cutoff about 450 eV, Gaussian smearing of 0.01 eV, a dipole correction and a search for lower electronic states at each minimum and top. Structures, and every value that names no other method, are from r²SCAN+rVV10 on Γ alone, at its own lattice constant. The values of HSE06+rVV10, rev-vdW-DF2, RPBE are single points at those structures, and not their own minima or saddles. HSE06's rVV10 has our DFT code's own fitted damping. RPBE has no dispersion. Each value under energies includes the change that r²SCAN+rVV10 gave on a Γ-centred 3×3 k-mesh. The periodic cell is neutral, with one guest, and the sheet free-standing, with no substrate, metal film or field. Energies are static, with no zero-point or thermal terms, and with collinear spin and no spin–orbit coupling.", "search": "The learned potential PET-MAD-S 1.6 proposed the structures: it dropped the atom on up to ten spots of each face (or of one, where they're alike) and put it at 16 random places in the sheet, all within 2.4 Å of the defect's middle, and relaxed 10 ways through, of which 3 had their minima relaxed in DFT. The minima and tops given here were then relaxed in r²SCAN+rVV10, with every atom free and the cell fixed, the tops by a climbing elastic band. The atom was also dropped into the widest channel in r²SCAN+rVV10 itself. The path is the lowest over all those hops, which may be joined through copies by symmetry. Hops that looked far lower than the highest weren't climbed. No path was tried on which the atom stays behind in place of one of the sheet's, so a lower route may exist.", "lab_check": "The barriers are unchecked, as we found no measured one for a metal's passage through a known opening. Against related measurements, mostly on supported sheets or bulk crystals, r²SCAN+rVV10 missed two of our marks. Taking a top under the free atom's energy plus 0.3 eV as passable, it gave 4 of 5 reported outcomes (3 of them inferred with DFT's help), but not the only one that was blocked, Au at bilayer silica. For K on graphene it gave a binding 46% (0.46 eV) stronger, and a height just over 7% lower, than those on graphite, against marks of 25% and 7%. It met our marks on 6 bond lengths in graphene's holes (1.2% off on average; 4 are EXAFS fits of N-doped carbon powders) and on adatoms' sites and magnetism (5 of 6 right, but not Co's site).", "known_errors": "The search can miss a lower path or minimum. A second one, with other random starts and twice the effort, moved 5 of 58 random cases' barriers by over 0.1 eV: one down by 0.4 eV (53%), and four up by 8 to 14%. Another learned potential led DFT to a barrier over 0.1 eV lower in 2 of 27 (by 4 to 5%), and to such a deeper minimum in 1 of 28 (by 7% of its binding). Cells about twice as large moved 10 barriers by 0.05 eV on average (1.5% of their mean, but 45% of the smallest), and their binding energies by up to 7%, though the cases that depend most on the k-mesh weren't among them. In 4 cases VASP, on the same structures, differed by up to 0.02 eV in the barrier (at most 8%) and up to 0.13 eV in the binding energy (29% of that one).", "definitions": "A minimum counts if the guest has pulled none of the sheet's atoms from its place and lies within 3.2 Å of the defect's axis, or else only where no other was found. A landing is the lowest such one that an atom dropped from that side relaxed into, which can lie within the sheet, or at which the proposed paths stopped at over 2.1 Å from the middle on that side, if the way from there has the same top. A barrier is the path's top over that landing, so it leaves out the energy to get away again afterwards. The binding energy is the free atom's and the empty sheet's, less that of the deepest minimum that counts, which needn't lie on the path. A height is over the sheet's middle plane, as that lies about the atom. The solid metal is β-Sn.", "empty_sheet": {"cell": "Mo27S48", "unstrained_lattice_constant_A": 3.172, "faces_are_alike": true, "widest_straight_channel_radius_to_the_nuclei_A": 1.84, "cell_moment_muB": {"r²SCAN+rVV10": 2.0, "HSE06+rVV10": 2.0, "rev-vdW-DF2": 0.0, "RPBE": 2.0}, "highest_filled_and_lowest_empty_level_from_the_upper_vacuum_eV": {"r²SCAN+rVV10": [-5.76, -5.4], "HSE06+rVV10": [-6.04, -5.14]}, "about": "This is the lowest form that was found from starts near the plain cut. One whose atoms have hopped to other sites could be lower.", "largest_move_as_the_opening_relaxed_A": 0.34}, "free_atom_moment_muB": {"r²SCAN+rVV10": 2.0, "HSE06+rVV10": 2.0, "rev-vdW-DF2": 2.0, "RPBE": 2.0}, "outcome": "In r²SCAN+rVV10 the opening holds the atom 3.4 eV more tightly than the perfect sheet does, so getting away costs more than passing.", "energies": {"barrier_from_above_eV": {"r²SCAN+rVV10": 2.0, "HSE06+rVV10": 1.2, "rev-vdW-DF2": 2.21, "RPBE": 2.78}, "binding_energy_eV": {"r²SCAN+rVV10": 4.59, "HSE06+rVV10": 4.64, "rev-vdW-DF2": 4.75, "RPBE": 3.96}, "top_over_the_free_atom_eV": {"r²SCAN+rVV10": -2.59, "HSE06+rVV10": -3.43, "rev-vdW-DF2": -2.54, "RPBE": -1.19}, "deepest_minimum_over_the_solid_metal_eV": {"r²SCAN+rVV10": -1.2}, "top_over_the_solid_metal_eV": {"r²SCAN+rVV10": 0.8}, "deepest_minimum_over_an_adatom_on_the_perfect_sheet_eV": {"r²SCAN+rVV10": -3.4, "HSE06+rVV10": -3.48, "rev-vdW-DF2": -3.54, "RPBE": -3.33}, "top_over_an_adatom_on_the_perfect_sheet_eV": {"r²SCAN+rVV10": -1.4, "HSE06+rVV10": -2.28, "rev-vdW-DF2": -1.33, "RPBE": -0.55}}, "agreement": {"barrier_from_above": "The 4 functionals span 1.58 eV (79% of r²SCAN+rVV10's value), and agree on the sign.", "binding_energy": "The 4 functionals span 0.79 eV (17% of r²SCAN+rVV10's value), and agree on the sign.", "top_over_the_free_atom": "The 4 functionals span 2.24 eV (86% of r²SCAN+rVV10's value), and agree on the sign."}, "rates": {"about": "log₁₀ of the passages a second of an atom at the upper landing, by Arrhenius's law with an assumed, and not calculated, attempt frequency of 10¹³ per second. It leaves out getting away on the far side, and the atom's leaving by easier ways.", "at_100_C": {"r²SCAN+rVV10": -14.0, "HSE06+rVV10": -3.2, "rev-vdW-DF2": -16.8, "RPBE": -24.5, "spread_in_decades": 21.3}, "at_400_C": {"r²SCAN+rVV10": -2.0, "HSE06+rVV10": 4.0, "rev-vdW-DF2": -3.5, "RPBE": -7.8, "spread_in_decades": 11.8}}, "landing_from_above": {"height_A": 2.41, "nearest_neighbours_A": {"Mo": [2.83, 2.95, 2.96]}, "guest_hirshfeld_moment_muB": 0.0, "guest_bader_charge_e": 0.28, "largest_move_of_a_sheet_atom_A": 0.25, "cell_moment_muB": {"r²SCAN+rVV10": 0.0, "HSE06+rVV10": 0.0, "rev-vdW-DF2": 0.0, "RPBE": 0.0}, "highest_filled_and_lowest_empty_level_from_the_upper_vacuum_eV": {"r²SCAN+rVV10": [-5.85, -4.91], "HSE06+rVV10": [-6.14, -4.78]}}, "top_of_the_path": {"height_A": -0.0, "nearest_neighbours_A": {"Mo": [2.52, 2.56, 2.7, 2.81]}, "guest_hirshfeld_moment_muB": 0.03, "guest_bader_charge_e": -0.52, "sheet_bonds_opened": ["Mo–Mo from 2.81 to 3.53 Å"], "sheet_bonds_made": ["Mo–S from 3.82 to 2.53 Å", "Mo–S from 3.82 to 2.53 Å"], "largest_move_of_a_sheet_atom_A": 1.29, "cell_moment_muB": {"r²SCAN+rVV10": 0.0, "HSE06+rVV10": 0.0, "rev-vdW-DF2": 0.0, "RPBE": 0.0}, "highest_filled_and_lowest_empty_level_from_the_upper_vacuum_eV": {"r²SCAN+rVV10": [-5.68, -5.28], "HSE06+rVV10": [-6.0, -5.15]}, "energy_of_bending_the_sheet_alone_eV": 3.26}, "path": {"about": "From above to below, in r²SCAN+rVV10, without the finer mesh. Energies count from the landing from above, and the images' include the smearing's entropy.", "steps": [{"minimum_eV": 0.0, "height_A": 2.41, "nearest_neighbours_A": {"Mo": [2.83, 2.95, 2.96]}}, {"hop": "climbed", "top_eV": 1.94, "images_height_A": [2.41, 2.14, 1.44, 1.11, -0.0, -1.07, -1.43, -2.16, -2.41], "images_eV": [0.0, 0.46, 0.83, 1.74, 1.95, 1.7, 0.85, 0.45, 0.0], "images_cell_moment_muB": [0, 0, 0, 0, 0, 0, 0, 0, 0]}, {"minimum_eV": 0.0, "height_A": -2.41, "nearest_neighbours_A": {"Mo": [2.83, 2.95, 2.96]}}], "crosses_this_far_from_the_axis_A": 1.0, "higher_paths_tops_eV": [2.2, 2.28]}, "structures": {"about": "Cartesian positions in Å, from r²SCAN+rVV10, of the guest and of 24 of the sheet's atoms about its way.", "cell": [[14.276, 8.242, 0.0], [-14.276, 8.242, 0.0], [0.0, 0.0, 17.0]], "empty": ["Mo 4.66 -0.88 0.00", "Mo 3.05 1.74 0.00", "S -3.13 3.54 1.55", "S -3.13 3.54 -1.55", "Mo 0.00 1.65 0.00", "S 0.00 3.32 1.59", "S 0.00 3.32 -1.59", "Mo -3.07 -3.56 0.00", "S -1.51 -4.49 1.54", "S -1.51 -4.49 -1.54", "Mo 0.00 -3.51 0.00", "S 1.51 -4.49 1.54", "S 1.51 -4.49 -1.54", "Mo -1.57 -0.68 0.00", "Mo 3.07 -3.56 0.00", "Mo 1.57 -0.68 0.00", "S 2.95 -1.66 1.58", "S 2.95 -1.66 -1.58", "Mo -4.66 -0.88 0.00", "S -2.95 -1.66 1.58", "S -2.95 -1.66 -1.58", "S -4.67 0.93 1.55", "S -4.67 0.93 -1.55", "Mo -3.05 1.74 0.00"], "landing_from_above": ["Sn 0.17 -0.09 2.41", "Mo 4.65 -0.89 0.00", "Mo 3.04 1.69 -0.01", "S -3.15 3.58 1.55", "S -3.15 3.57 -1.56", "Mo -0.23 1.56 -0.01", "S -0.03 3.32 1.56", "S -0.02 3.34 -1.57", "Mo -3.05 -3.54 0.00", "S -1.49 -4.46 1.53", "S -1.49 -4.47 -1.54", "Mo 0.05 -3.48 -0.01", "S 1.53 -4.48 1.54", "S 1.52 -4.49 -1.55", "Mo -1.46 -0.58 -0.01", "Mo 3.10 -3.58 0.00", "Mo 1.47 -0.84 0.01", "S 2.98 -1.72 1.59", "S 2.96 -1.71 -1.56", "Mo -4.63 -0.86 0.00", "S -2.89 -1.63 1.56", "S -2.90 -1.65 -1.57", "S -4.67 0.94 1.55", "S -4.67 0.94 -1.56", "Mo -3.08 1.78 0.00"], "top_of_the_path": ["Sn -0.34 -0.99 0.00", "Mo 4.93 -0.95 0.00", "Mo 3.27 1.61 0.00", "S -3.11 3.82 1.66", "S -3.11 3.82 -1.66", "Mo -0.48 1.82 0.00", "S -0.08 3.44 1.58", "S -0.08 3.44 -1.58", "Mo -3.18 -3.64 0.00", "S -1.51 -4.47 1.55", "S -1.51 -4.47 -1.55", "Mo 0.10 -3.65 0.00", "S 1.62 -4.51 1.57", "S 1.62 -4.51 -1.57", "Mo -2.78 -0.24 0.00", "Mo 3.18 -3.62 0.00", "Mo 2.14 -0.54 0.00", "S 3.26 -1.73 1.60", "S 3.26 -1.73 -1.60", "Mo -5.10 -1.13 0.00", "S -3.38 -1.85 1.60", "S -3.38 -1.85 -1.60", "S -4.50 0.86 1.49", "S -4.50 0.86 -1.49", "Mo -3.03 2.22 0.00"]}, "run_times": ["relaxation with r²SCAN+rVV10 in our DFT code (3 atoms): 6 s on 8 vCPUs (AMD EPYC).", "starting structures, relaxed by the learned potential PET-MAD-S 1.6 (75 atoms): 55 s on 4 vCPUs (AMD EPYC).", "r²SCAN+rVV10 relaxations in our DFT code, with searches for lower electronic states, 22 runs (75 to 76 atoms): 329 to 1,198 s each on 16 vCPUs (AMD EPYC, Intel Xeon).", "a search for resting places and paths, by the learned potential PET-MAD-S 1.6 (76 atoms): 948 s on 8 vCPUs (AMD EPYC).", "r²SCAN+rVV10 climbing elastic band in our DFT code, with a search for lower electronic states at its top, 3 runs (76 atoms): 725 to 2,060 s each on 16 vCPUs (AMD EPYC, Intel Xeon).", "single points in our DFT code, with searches for lower electronic states, by r²SCAN+rVV10, rev-vdW-DF2, RPBE, 4 runs (1 to 76 atoms): 136 to 960 s each on 16 vCPUs (AMD EPYC).", "HSE06+rVV10 single point in our DFT code, started from r²SCAN+rVV10's, with searches for lower electronic states, 2 runs (76 atoms): 51 to 72 s each on one H100.", "single points in our DFT code, with searches for lower electronic states, by r²SCAN+rVV10 (75 atoms): 397 s on 16 vCPUs (AMD EPYC).", "HSE06+rVV10 single point in our DFT code, started from r²SCAN+rVV10's, with searches for lower electronic states, 2 runs (1 to 75 atoms): 23 to 61 s each on one H200.", "r²SCAN+rVV10 relaxation of the solid metal in our DFT code (2 atoms): 20 s on 8 vCPUs (AMD EPYC)."]}